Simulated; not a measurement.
{"formula": "C8H24Cl4N2Pd", "space_group": "P4_2/mnm", "property": "refractive index and optical absorption", "method": {"name": "r²SCAN+rVV10 by independent particles, moved to HSE06's gap, without excitons, local fields, phonons or spin–orbit coupling", "program": "dft", "known_error": "In our tests on three crystals of molecules or rare-gas atoms the refractive index was 6 to 9% too high, partly because their relaxed cells are denser than the measured ones."}, "notes": ["If this gap lies between the filled and the empty d levels of Pd, excitations within that shell can absorb light far below it.", "The onsets rest on HSE06's gap, which is too narrow in such crystals, and leave out excitons, which lower a real edge and so take back much of that error, or reverse it. In our two tests, that gap lay 0.3 and 0.4 eV above the measured edge of absorption.", "The remaining notes are on the crystal's structure and ground state.", "In a crystal of molecules, the gap in r²SCAN+rVV10 was typically 35 to 45% narrower than by G₀W₀ in our tests."], "values": {"refractive_index_at_long_wavelengths": 1.62, "electronic_permittivity": 2.63, "refractive_index_at_589_nm": 1.65, "refractive_index_at_589_nm_by_polarisation": {"across c": 1.63, "along c": 1.69}, "birefringence_at_long_wavelengths": 0.055, "birefringence_at_589_nm": 0.065, "abbe_number": 33, "onset_of_direct_absorption_at_1_per_μm_eV": 4.58, "onset_above_band_gap_eV": 1.13, "onset_of_direct_absorption_at_10_per_μm_eV": 4.69, "direct_absorption_at_589_nm_per_μm": 0, "efficiency_of_an_ideal_solar_cell_0.5_μm_thick_by_direct_absorption_percent": 0.2}, "structure": {"cell": {"a": 8.684, "c": 10.849}, "sites": [["N", "4d", 0, 0.5, 0.25], ["H", "16k", 0.0167, 0.67, 0.387], ["H", "16k", 0.0664, 0.6635, 0.1171], ["H", "16k", 0.119, 0.2914, 0.268], ["Pd", "2a", 0, 0, 0], ["C", "16k", 0.0727, 0.3794, 0.3288], ["Cl", "4e", 0, 0, 0.2128], ["Cl", "4f", 0.1896, 0.1896, 0]], "relaxed_in": "r²SCAN+rVV10", "starting_structure": "a measured one from the Crystallography Open Database"}, "ground_state": {"method": "r²SCAN+rVV10", "program": "dft", "energy_above_hull_meV_per_atom": 102, "magnetic_order": "none"}, "notes_on_the_results": {"notes": ["Every transition is moved up by 1.36 eV, which makes the least direct gap 3.44 eV, as in HSE06. That is also its band gap.", "The transition across r²SCAN+rVV10's least direct gap, at Γ, is forbidden or nearly so: its Kane energy 2|p|²/m is under 0.01 eV. The first transition at that point whose mean Kane energy is 1 eV or more lies 1.48 eV higher.", "Direct absorption that is under 1 per μm, but can still matter in a thick piece, begins at the least direct gap of 3.44 eV.", "Some polarisation reaches 1 per μm at 4.57 eV, and at 4.70 eV all of them do, a spread of 0.13 eV. By axis, it is first reached at 4.57 eV across c and 4.70 eV along c.", "Up to 10 eV, the mean ε₂, smoothed by 0.1 eV, has peaks of 1.7 at 4.9 eV, 5.0 at 6.1 eV, 0.63 at 6.9 eV and 1.3 at 9.4 eV.", "The remaining notes are on the crystal's structure and ground state.", "Its volume ends 8% smaller than in the measured structure from which it began. The calculation leaves out thermal and zero-point expansion."]}, "run_times": {"this_property": ["HSE06 single point with band energies (78 atoms, 3×3×3 k-mesh, bands at 5 k-points): 55 s on 32 vCPUs (Intel Xeon).", "r²SCAN+rVV10 single point with independent-particle optics (78 atoms, 36 k-points, 18-point k-mesh for the optics, 316 bands, k·p interpolation between the k-points): 63 s on 16 vCPUs (Intel Xeon).", "r²SCAN+rVV10 single point with independent-particle optics (78 atoms, 36 k-points, 1 k-point for the optics, 112 empty bands): 24 s on 16 vCPUs (AMD EPYC).", "Together these used 53 vCPU-minutes."]}}